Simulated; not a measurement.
{"formula": "TlIn2PaCl8", "space_group": "P2/m", "property": "effective masses", "method": {"name": "r²SCAN+rVV10 without spin–orbit coupling or phonons, as the bare bands' conductivity masses, averaged over each edge's carriers at 300 K", "program": "The DFT code and BoltzTraP2 26.3.1"}, "notes": ["A carrier's mass is the harmonic mean over directions.", "The distance to the next band is the least at one k-point, among the states within 0.1 eV of the edge.", "A density-of-states mass gives the effective density of states at 300 K, and can lie under the conductivity mass where a band isn't parabolic.", "Values are capped at 50 mₑ. A heavier mass is only rough, and the interpolation's noise can make it far too light.", "In reality an actinide's 5f bands are much changed by spin–orbit coupling and by correlation, which are left out, so the figures for any edge that is made of them are only a rough guide.", "Coordinates of k are in the reciprocal axes of the conventional cell.", "The remaining notes are on the crystal's structure and ground state.", "Few compounds of Pa have been made, so a missing competing phase is likelier than usual.", "Where empty 5f levels set the gap, that in r²SCAN+rVV10 can be far narrower than a hybrid functional's, and we haven't tested it against measurement.", "With spin–orbit coupling a gap in r²SCAN+rVV10 is usually too narrow, so it needn't be nearer the real one than the gap without."], "caution": "Some of these results are doubtful; see the notes after them.", "values": {"electron_mass_mₑ": "over 50", "electron_masses_by_direction_mₑ": {"along a": "over 50", "normal to the ab plane": "over 50", "along b": "over 50"}, "electron_mass_within_layers_mₑ": "over 50", "electron_density_of_states_mass_mₑ": 23, "effective_density_of_conduction_states_at_300_K_per_cm3": 2.7e+21, "conduction_bottom_at": "zone-boundary point k = (0.5, 0, −0.5)", "distance_to_the_next_conduction_band_eV": 0.18, "hole_mass_mₑ": 5.5, "hole_masses_by_direction_mₑ": {"at 3° from the normal to the ab plane": 3.1, "along b": 5.7, "at 3° from a": 20}, "hole_mass_within_layers_mₑ": 4.8, "hole_density_of_states_mass_mₑ": 7.3, "effective_density_of_valence_states_at_300_K_per_cm3": 5e+20, "valence_top_at": "near k = (0.29, 0, −0.39)", "distance_to_the_next_valence_band_eV": 0.18}, "structure": {"cell": {"a": 5.812, "b": 9.415, "c": 7.362, "beta": 104.98}, "sites": [["Tl", "1a", 0, 0, 0], ["In", "2l", 0.5, 0.2226, 0.5], ["Pa", "1b", 0, 0.5, 0], ["Cl", "2m", 0.5324, 0, 0.2555], ["Cl", "2n", 0.4227, 0.5, 0.2038], ["Cl", "4o", 0.0661, 0.2995, 0.7797]], "relaxed_in": "r²SCAN+rVV10", "starting_structure": "a calculated one from the Alexandria database"}, "ground_state": {"method": "r²SCAN+rVV10", "program": "dft", "energy_above_hull_meV_per_atom": 80, "magnetic_order": "none"}, "notes_on_the_results": {"notes": ["Electrons, whose edge lies at the zone-boundary point k = (0.5, 0, −0.5): 66 mₑ along a, 2100 normal to the ab plane and 6200 along b, with a harmonic mean of 190. Within the layers the mass runs from 240 mₑ along [101] to 6200 along b, with a harmonic mean of 470. Their density-of-states mass, with all bands and valleys, is 22.6 mₑ. At the edge's own wavevector, the next band lies 0.26 eV higher. Among the states within 0.1 eV of the edge, that vertical distance falls to about 0.18 eV.", "The valence band comes within 0.02 eV of its top at the zone-boundary point k = (0.5, 0, −0.5) too.", "The gap of these bands, 0.89 eV, is well under HSE06's with spin–orbit coupling, 1.64, so their edges may be other states than the real ones, or have other shapes.", "The remaining notes are on the crystal's structure and ground state.", "The crystal's relaxation moved far from the starting structure."], "on_the_method": {"known_error": "We have no test on bands as narrow as its electrons' and holes', whose masses depend strongly on the functional, and whose real carriers often hop as small polarons."}}, "run_times": {"this_property": ["r²SCAN+rVV10 single point with band energies, 4 runs (12 atoms, 60 k-points): from 12 s (bands at 52 k-points) to 44 s (bands at 320 k-points) on 16 vCPUs, summing to 1.7 min.", "r²SCAN+rVV10 single point with band energies (12 atoms, 60 k-points, bands at 1 k-point): 27 s on 4 vCPUs (Intel Xeon).", "BoltzTraP2, band interpolation and Boltzmann transport (12 atoms, 6 bands, 309 irreducible k-points): 4 s on 4 vCPUs (AMD EPYC).", "Together these used 30 vCPU-minutes."]}}